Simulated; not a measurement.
{"formula": "FeRuIrAl", "space_group": "F-43m", "property": "magnetocrystalline anisotropy and orbital moments", "method": {"name": "r²SCAN with spin–orbit coupling, by second variation with a local stand-in for r²SCAN's exchange–correlation kernel in the spins' response", "program": "dft", "known_error": "We haven't tested its orbital moments against measurements."}, "notes": ["Orbital moments are means over a site's atoms, within atomic spheres, in second variation, and positive where parallel to the atom's spin.", "The finest k-mesh has 729 points, with 43 empty bands and a smearing of 0.1 eV.", "The remaining notes are on the crystal's structure and ground state.", "r²SCAN puts the magnetic metals Cr, Fe and Co too low in energy beside many of their compounds, so one that has been made can seem unstable, most of all where that element is among its competing phases.", "r²SCAN can give a metal moments that are too large, or that the real one lacks, and can choose the wrong order."], "values": {"anisotropy_constant_MJ_per_m3": null, "spin_magnetisation_T": 0.9, "orbital_moments_μB": {"spins along a": {"Fe": 0.072, "Ru": 0.014, "Ir": 0.015}}}, "structure": {"cell": {"a": 5.971}, "sites": [["Fe", "4a", 0, 0, 0], ["Ru", "4c", 0.25, 0.25, 0.25], ["Ir", "4d", 0.75, 0.75, 0.75], ["Al", "4b", 0.5, 0.5, 0.5]], "relaxed_in": "r²SCAN", "starting_structure": "a calculated one from the Alexandria database"}, "ground_state": {"method": "r²SCAN", "program": "dft", "energy_above_hull_meV_per_atom": 8, "magnetic_order": "ferromagnetic"}, "notes_on_the_results": {"notes": ["Spin–orbit coupling is added to the collinear state by second variation. In r²SCAN the spin moments within atomic spheres are Fe 3.32, Ru 0.53, Ir 0.38 μB.", "The crystal and its order are cubic, so to second order in the coupling no direction is favoured. The fourth-order constant that is left isn't calculated. In a metal it is usually some hundredths of a MJ/m³, but can be much more where an atom has a large orbital moment."]}, "run_times": {"this_property": ["r²SCAN single point with force-theorem magnetic anisotropy (4 atoms, 9×9×9 k-mesh, spin-polarised): 34 s on 4 vCPUs (Intel Xeon)."]}}